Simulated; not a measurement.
{"formula": "SrPb(OH)2Br2", "space_group": "Cm", "property": "band gap", "method": {"name": "HSE06, without phonons or spin–orbit coupling, but for the values that name the coupling", "program": "dft", "known_error": "In our tests on ten halides of Tl or Pb, HSE06 without spin–orbit coupling missed the measured gap by 0.3 eV on average, either way."}, "notes": ["HSE06's band edges were sought on its k-mesh, at points where the ground state's bands lie at or near their edges, and where its own levels pointed to a narrower gap. So a place that symmetry doesn't fix is usually taken from those bands, and is only rough.", "The change that spin–orbit coupling makes to the gap is from HSE06 made self-consistent with it.", "In our tests on five halides of Tl or Pb, HSE06's gap with the coupling was 0.4 to 1.0 eV narrower than the measured one.", "Coordinates of k are in the reciprocal axes of the conventional cell."], "values": {"band_gap_eV": 4.19, "gap_type": "indirect, but nearly direct", "valence_top_at": "zone-boundary point k = (1, 0, 0)", "conduction_bottom_at": "near k = (0.98, 0, −0.21)", "least_direct_gap_eV": 4.22, "least_direct_gap_at": "zone-boundary point k = (1, 0, 0)", "band_gap_with_spin_orbit_eV": 3.76, "gap_type_with_spin_orbit": "indirect", "least_direct_gap_with_spin_orbit_eV": 3.84}, "structure": {"cell": {"a": 11.566, "b": 4.08, "c": 7.511, "beta": 118.02}, "sites": [["Sr", "2a", 0, 0, 0], ["Pb", "2a", 0.3495, 0, 0.4991], ["O", "2a", 0.3748, 0, 0.8259], ["O", "2a", 0.968, 0, 0.6447], ["H", "2a", 0.0389, 0, 0.6109], ["H", "2a", 0.2933, 0, 0.8321], ["Br", "2a", 0.5858, 0, 0.3902], ["Br", "2a", 0.7287, 0, 0.0396]], "relaxed_in": "r²SCAN", "starting_structure": "a calculated one from the Open Quantum Materials Database"}, "ground_state": {"method": "r²SCAN", "program": "dft", "energy_above_hull_meV_per_atom": 0, "band_gap_eV": 3.69, "band_gap_with_spin_orbit_eV": 3.24, "magnetic_order": "none"}, "notes_on_the_results": {"notes": ["At their nearest, the two edges' k-points lie 0.21 Å⁻¹ apart."]}, "run_times": {"this_property": ["HSE06 single point with band energies, 2 runs (8 atoms): 7 s (36 k-points, bands at 3 k-points) and 13 s (30 k-points, bands at 4 k-points) on 16 vCPUs.", "HSE06+SOC single point with band energies (8 atoms, 30 k-points, bands at 4 k-points): 42 s on 16 vCPUs (AMD EPYC).", "Together these used 17 vCPU-minutes."]}}